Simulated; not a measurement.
{"fragment": "PF3", "formula": "PF3", "face": "Rh(211)", "about": "Part of a network of reactions for the thermal atomic layer deposition of Rh on itself. The slab was cut from the crystal at rev-vdW-DF2's lattice (a = 3.811 Å), and is 8.4 Å thick, with its lowest 50% of atoms held. It has (111) terraces three atoms wide, between (100) steps. In rev-vdW-DF2's tests of this slab with Cl, CO and an adatom, a finer k-mesh than the energies' moved an energy of adsorption by up to 0.02 eV (1.3%), a wider cell (where the site was the same) by 0.006 eV (0.4%), and more held layers by 0.03 eV (1.7%), where the percentages are of those energies' mean size. The clean slab has no moment in rev-vdW-DF2, but r²SCAN+rVV10 has a magnetic state that is 2 meV an atom lower, which isn't used.", "method": "Plane-wave PAW DFT. rev-vdW-DF2 made the structures and vibrations, from starts that learned potentials proposed, and r²SCAN+rVV10, optB88-vdW and RPBE are single points on those structures. optB88-vdW is close kin to rev-vdW-DF2, so their agreement shows little, and RPBE has no dispersion, so it binds large fragments too weakly. A star marks what is adsorbed. Each fragment is alone in its cell on a clean face, where a film that grows is crowded and rough. Energies are electronic, with no zero-point energy unless they say so. The slab is Rh72, with its lowest 36 atoms held, in a cell of 1.07 nm² by 25 Å, with a dipole correction. Its k-mesh is 2×2 shifted for structures and 3×3 for energies, which are extrapolated from a Gaussian smearing of 0.2 eV. Each energy had a search for lower electronic states. rev-vdW-DF2's also tested for a magnet, and the other methods have spin only where it found one. Free molecules and solids were relaxed in rev-vdW-DF2 too, in cells and meshes of their own, and each method has one cutoff for them and the slab. Atoms count as bonded within 1.22 times the sum of their covalent radii plus 0.1 Å, and hollows of different stacking aren't told apart. Wavenumbers are with the slab held still, so by the reduced mass the stretch of a bond to one of its atoms is too low, by up to about half where that atom is much the lighter.", "search": "The learned potential PET-MAD relaxed 112 starts, which were made by docking it at random sites. It then tried 64 changes to the lowest. Another learned potential relaxed 144 more starts. DFT relaxed 5 of the proposed structures.", "known_errors": ["Against 9 binding energies of H, O and small molecules on Ru, Rh and Ir, derived from measurements, the mean absolute error was 0.33 eV (29% of the mean size) in rev-vdW-DF2, 0.49 (43%) in r²SCAN+rVV10, 0.33 (29%) in optB88-vdW and 0.29 (25%) in RPBE. In rev-vdW-DF2, all of them were too strong. RPBE's error is mostly that of NH₃ and two alkanes, which it binds too weakly or not at all. In rev-vdW-DF2, 7 differences between them of over 0.2 eV (0.61 on average) were 25% off, and 100% had the right sign. So rev-vdW-DF2 missed our pass mark (0.2 eV and 25%, with differences under 50% off and 85% right in sign). Trends between faces are barely tested. No measured case had a halogen, a precursor or a large ligand, or was on Mo or a compound.", "A random 75 early fragments were searched again, about three times as hard and from another seed. In rev-vdW-DF2 that found a state over 0.1 eV lower (3% of a mean formation energy) in 6 of them, by at most 0.8 eV. The larger ones among them had had about 50 to 65 starts on PET-MAD, where later ones have 112."], "first_starts_that_became_something_else_on_PET-MAD": {"PF2* + F*": 18}, "adsorption_energy_eV": {"reaction": "PF3(g) → PF3*", "rev-vdW-DF2": -1.85, "r²SCAN+rVV10": -2.27, "optB88-vdW": -1.85, "RPBE": -1.37, "range": "0.90 eV, 49% of their mean size (0.42 eV without RPBE)", "signs": "agree"}, "formation_energy_eV": {"reaction": "3 HF(g) + PH3(g) → PF3* + 3 H2(g)", "rev-vdW-DF2": -3.26, "r²SCAN+rVV10": -3.67, "optB88-vdW": -3.39, "RPBE": -2.38, "range": "1.29 eV, 41% of their mean size (0.41 eV without RPBE)", "signs": "agree"}, "desorption": {"about": "Whole, by detailed balance with an ideal gas, assuming that every collision sticks with no barrier, on 15 sites a nm². It may react sooner. The adsorbate's atoms vibrate harmonically on a rigid slab, with imaginary modes and those under 50 cm⁻¹ raised to that, which understates the entropy of what is loosely bound.", "°C": [200, 300, 400], "rev-vdW-DF2_zero_point_change_on_adsorbing_eV": 0.05, "free_energy_of_adsorption_at_10_Pa_eV": {"rev-vdW-DF2": [-0.59, -0.34, -0.1], "r²SCAN+rVV10": [-1.01, -0.76, -0.52], "optB88-vdW": [-0.59, -0.34, -0.1], "RPBE": [-0.1, 0.14, 0.39]}, "log10_rate_constant_per_s": {"rev-vdW-DF2": [-2.3, 0.9, 3.1], "r²SCAN+rVV10": [-6.8, -2.8, 0.0], "optB88-vdW": [-2.3, 0.9, 3.1], "RPBE": [2.8, 5.2, 6.8], "range": [9.6, 8.0, 6.8], "range_without_RPBE": [4.5, 3.7, 3.1]}}, "in_rev-vdW-DF2": {"bonded": "P to 1 Rh", "bonds_to_the_slab_Å": {"P2–Rh(s)": [2.15]}, "own_bonds_Å": {"F1–P2": 1.58, "P2–F3": 1.58, "P2–F4": 1.58}, "bader_charge_e": 0.04, "bader_charges_e": {"F1": -0.79, "P2": 2.43, "F3": -0.8, "F4": -0.8}, "work_function_eV": {"clean": 5.15, "with_it": 5.42}, "d_band_centre_of_the_bonded_atoms_when_clean_eV": -1.59, "largest_move_of_a_slab_atom_Å": 0.07, "wavenumbers_cm-1": "13 20 24 166 175 200 338 345 490 803 816 823", "structure_Å": "F1 0.00 0.00 2.85; P2 -1.26 -0.70 2.21; F3 -1.23 -2.03 3.05; F4 -2.37 0.05 3.05; Rh(s) -1.43 -0.77 0.07"}, "run_times": ["a search for a fragment's poses with the learned potential PET-MAD (76 atoms): 610 s on 16 vCPUs (Intel Xeon).", "relaxations with a learned potential, and not DFT (76 atoms): 28 s on one shared H100.", "rev-vdW-DF2 relaxation of a slab, 6 runs (72 to 76 atoms): 34 to 316 s each on 16 vCPUs (AMD EPYC, Intel Xeon).", "rev-vdW-DF2 single point on a slab, with a search for lower electronic states, 3 runs (72 to 76 atoms): 25 to 407 s each on 16 vCPUs (AMD EPYC).", "r²SCAN+rVV10 single point on a slab, with a search for lower electronic states, 2 runs (72 to 76 atoms): 122 to 371 s each on 16 vCPUs (AMD EPYC, Intel Xeon).", "optB88-vdW single point on a slab, with a search for lower electronic states, 2 runs (72 to 76 atoms): 38 to 82 s each on 16 vCPUs (AMD EPYC, Intel Xeon).", "RPBE single point on a slab, with a search for lower electronic states, 2 runs (72 to 76 atoms): 29 to 45 s each on 16 vCPUs (AMD EPYC).", "rev-vdW-DF2 force constants of an adsorbate by finite differences in the DFT code (76 atoms): 563 s on 16 vCPUs (Intel Xeon)."]}